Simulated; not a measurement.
{"formula": "Sc4Rh2Pd3", "space_group": "P-3m1", "property": "orbital make-up of the electronic states", "method": {"name": "r²SCAN, with Löwdin's projections of the states", "program": "our DFT code", "known_error": "In our tests on 61 crystals, our DFT code and VASP agreed within 0.05 eV on a centre and 1 point on a share nine times in ten, but another choice of orbitals often changes a share by 10 to 60% of itself, and typically moves a centre by 0.1 eV, or by 0.3 for an early metal's d and 0.7 for a metal's p."}, "notes": ["Our DFT code projects the states on free atoms' orbitals, made orthogonal by Löwdin's method, and our own script averages over energy, so counts and shares are approximate.", "A shell's centre is the mean energy of the middle 80% of its filled states, over all its element's atoms, and its marks are the means around their 10% and 90% points. Its count includes its share of the bonds, so a formally empty shell has one too.", "Energies are from the Fermi level, and states are counted down to −12 eV, or −17 for Sc 3d. A shell may have gaps between its marks, so its centre is a mean and needn't be a level. Weight in a distant band can pull a mark far out, and the centre too.", "Densities of states are of both spins, and are converged to about 5%, except beside narrow peaks and in dips. Those at the Fermi level are averaged over about 0.1 eV, so beside a steep edge they take in its tail.", "The rest of the states lies in shells that aren't named, such as most elements' outer s, or in no orbital, as between the atoms. Most metals' empty p shells aren't projected on, so their neighbours' counts and shares take in part of that weight.", "The d shell of Sc is wide enough to take in part of the neighbours' states, so its weight in the filled states and at the Fermi level can be too high."], "structure": {"cell": {"a": 4.486, "c": 8.712}, "sites": [["Sc", "2c", 0, 0, 0.3298], ["Sc", "2d", "1/3", "2/3", 0.1123], ["Rh", "2d", "1/3", "2/3", 0.7848], ["Pd", "1a", 0, 0, 0], ["Pd", "2d", "1/3", "2/3", 0.4344]], "relaxed_in": "r²SCAN", "starting_structure": "a calculated one from the Alexandria database"}, "values": {"filled_shells": {"Sc 3d": {"electrons_per_atom": 1.7, "centre_eV": -2.59, "lower_mark_eV": -4.4, "upper_mark_eV": -0.4}, "Rh 4d": {"electrons_per_atom": 8.5, "centre_eV": -2.64, "lower_mark_eV": -4.1, "upper_mark_eV": -1.5}, "Pd 4d": {"electrons_per_atom": 9.3, "centre_eV": -3.43, "lower_mark_eV": -4.5, "upper_mark_eV": -1.7}}, "states_at_the_fermi_level_per_eV_per_atom": 0.52, "mean_states_per_eV_per_atom_in_ranges_from_the_fermi_level": {"−1.5 to 0 eV": 0.51, "−0.3 to 0 eV": 0.43, "0 to 0.3 eV": 0.48, "0 to 1.5 eV": 0.81}, "shares_at_the_fermi_level_percent": {"Sc 3d": 47, "Rh 4d": 15, "Pd 4d": 12, "the rest": 26}, "states_at_the_fermi_level_per_eV_per_atom_of_its_element": {"Sc 3d": 0.56, "Rh 4d": 0.35, "Pd 4d": 0.2}}, "ground_state": {"method": "r²SCAN", "program": "our DFT code", "energy_above_hull_meV_per_atom": 104, "magnetic_order": "none"}, "notes_on_the_results": {"notes": ["Within 1.5 eV of the Fermi level the density of states, per eV and atom and averaged over about 0.1 eV, is highest (1.37) at +1.30 eV. Within 1.5 eV of the Fermi level it is lowest (0.34) at −0.95 eV."]}, "run_times": {"this_property": ["Our DFT code, r²SCAN single point with density of states (9 atoms, 324 k-points, 2,312-point k-mesh for the density of states): 29 s on 16 vCPUs (Intel Xeon)."]}}